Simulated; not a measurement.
{"formula": "MgZn7Se8", "space_group": "F-43m", "property": "a dopant's or impurity's charge states, levels and formation energy", "of": {"defect": "Si on Zn's site", "site": ["Zn", "24g", 0.0001, 0.25, 0.25]}, "series": ["Guests on Zn's site in MgZn7Se8 (F-43m)", "Si on Zn's site in different crystals"], "results": {"r²SCAN": {"method": {"name": "r²SCAN supercell at one k-point, searched from several starting structures in PBEsol, corrected for its size, and set against HSE06's band edges, with the energies of the states that are stable or nearly so from a larger supercell of 128 atoms", "program": "VASP 6.6.1 for the supercells and the alignment of the band edges, and our DFT code for the host's permittivities, gap in HSE06 and competing phases, with our own scripts for the search, the relaxations and the size correction", "known_error": "As it's run here, against 16 measured levels of s and p elements on a site (12 in Si or Ge), this method was 0.09 eV off on average, or 7% of the gap (34% at worst), where guessing mid-gap is 31% off. That passed our mark. It gave no value for 2 more. The tests of the method as it's run here weren't blind: the calculation, and our rules for which values count, were refined after results on those cases had been seen, though nothing was fitted to them. Formation energies were checked only for 8 interstitial 3d metals in Si, and were 0.43 eV (16%) from measured ones on average, and mostly too low.", "formation_energies": "They are VASP's, all raised by 0.02 eV, which is our DFT code's difference from it on single points at a charge of +2, each with its own elements. That is because VASP's PAW files here are lighter."}, "values": {"host_band_gap_in_HSE06_eV": 2.5, "stable_charges": null, "transition_levels": [{"charges": "+2/+1", "above_valence_band_eV": null, "below_conduction_band_eV": null}, {"charges": "+1/0", "above_valence_band_eV": null, "below_conduction_band_eV": null}], "formation_energy_with_fermi_level_at_valence_band_top_eV": {"+2": -1.21, "+1": null, "0": 2.27}, "formation_energy_with_fermi_level_in_mid_gap_eV": null, "growth_for_these_energies": {"favours_the_defect": "most", "chemical_potentials_from_elements_at_0_K_eV": {"Si": 0.0, "Zn": -0.85}, "in_equilibrium_with": ["the phases into which the crystal would decompose, in its place", "elemental Si", "solid ZnSe from the Materials Project", "solid Mg₂SiSe₄ from the Materials Project", "solid MgSe from the Materials Project"]}, "unpaired_electrons": {"+2": 0, "+1": 1, "0": 0}}, "bader_charges": {"method": "Bader's partition of r²SCAN's density in our DFT code, on VASP's structures and spins, in units of e. They are usually much smaller than formal charges.", "by_the_cell's_charge": {"+2": {"guest": 2.16, "atom_that_it_replaces": 0.84, "nearest_neighbours": [{"element": "Se", "count": 4, "mean_charge": -1.05, "in_the_perfect_crystal": -0.94}]}, "0": {"guest": 0.83, "atom_that_it_replaces": 0.84, "nearest_neighbours": [{"element": "Mg", "count": 1, "mean_charge": 1.65, "in_the_perfect_crystal": 1.64}, {"element": "Se", "count": 3, "mean_charge": -0.93, "in_the_perfect_crystal": -0.91}]}}}, "second_code": {"method": "Our DFT code repeated the stable states in r²SCAN as single points on VASP's structures and spins, with its own PAW files and its own energies of the elements. It then searched each for a lower electronic state, with the spin free and the atoms held. The structures, the band edges, any change in a larger supercell and any hydrogen-like estimate are taken from the first calculation, so those aren't checked. For a localised carrier only the closed shell at its structure was repeated, since its energy is taken from that.", "search_by_charge": {"+2": "It found no state more than 0.05 eV lower.", "0": "It found no state more than 0.05 eV lower."}}}, "HSE06": {"method": {"name": "HSE06 supercell at one k-point, with the atoms relaxed from where r²SCAN left them after a search in PBEsol, and corrected for its size, with r²SCAN's changes of energy in a larger supercell of 128 atoms", "program": "Our DFT code, after the semilocal runs in VASP 6.6.1, with our own scripts for the search, the relaxations and the size correction", "known_error": "As it's run here, against 18 measured levels of s and p elements on a site (13 in Si or Ge), this method was 0.08 eV off on average, or 9% of the gap (36% at worst), and mostly too high, where guessing mid-gap is 32% off. That passed our mark. The tests of the method as it's run here weren't blind: the calculation, and our rules for which values count, were refined after results on those cases had been seen, though nothing was fitted to them."}, "values": {"host_band_gap_eV": 2.5, "stable_charges": [2, 0], "further_charges_may_be_stable": true, "transition_levels": [{"charges": "+2/0", "above_valence_band_eV": 1.79, "below_conduction_band_eV": 0.7}]}}, "DD-RSH-CAM": {"method": {"name": "DD-RSH-CAM supercell at one k-point, with the atoms relaxed from where r²SCAN left them after a search in PBEsol, and corrected for its size, with r²SCAN's changes of energy in a larger supercell of 128 atoms", "program": "Our DFT code, after the semilocal runs in VASP 6.6.1, with our own scripts for the search, the relaxations and the size correction", "known_error": "As it's run here, against 16 measured levels of s and p elements on a site (13 in Si or Ge), this method was 0.10 eV off on average, or 10% of the gap (42% at worst), and mostly too high, where guessing mid-gap is 31% off. That passed our mark. It gave no value for 2 more. The tests of the method as it's run here weren't blind: the calculation, and our rules for which values count, were refined after results on those cases had been seen, though nothing was fitted to them."}, "values": {"host_band_gap_eV": 3.2, "stable_charges": [2, 0], "further_charges_may_be_stable": true, "transition_levels": [{"charges": "+2/0", "above_valence_band_eV": 2.17, "below_conduction_band_eV": 1.03}]}}}, "agreement": "The functionals HSE06 and DD-RSH-CAM agree that this defect can turn positive (a donor level), and that it is stable at a charge of +2 and 0. A level counts here however deep it is, and needn't dope the crystal. Further charges may be stable in each. The defect has no settled list of charges in r²SCAN. The one level that can be compared is (+2/0): HSE06 and DD-RSH-CAM put it 72% and 68% of the way up their gaps, and differ by 4% of the gap. Levels that aren't settled in r²SCAN are left out of this comparison, and may differ more. These results aren't independent: the hybrids start from r²SCAN's structures and spins, or from each other's, and try no other charge, and r²SCAN takes HSE06's band edges.", "formation_energy_from_the_elements_in_mid_gap": {"about": "The guest comes from its element at 0 K, and any atom that it replaces returns to its own, so no compound limits their chemical potentials. The Fermi level is in the middle of HSE06's gap, and each method has its own lowest charge there. The elements have r²SCAN's structures and magnetic orders in each method, but for weak moments and moves worth under 0.05 eV, and any change that r²SCAN found in a larger supercell is added in each. Unless it's noted otherwise, the r²SCAN and rev-vdW-DF2 values are VASP's, shifted by our DFT code's difference from it on single points in r²SCAN. The HSE06 value comes from the same code and supercells as its levels, with no dispersion forces. The rev-vdW-DF2 value comes from single points in VASP on r²SCAN's structures and spins, at each charge within 0.5 eV of the lowest in r²SCAN. HSE06's and rev-vdW-DF2's formation energies haven't been checked against measurements.", "r²SCAN": {"no_value": "It isn't settled in this method."}, "HSE06": {"program": "our DFT code", "charge": 2, "energy_eV": 2.1, "by_charge_with_fermi_level_at_valence_band_top_eV": {"+2": -0.4, "0": 3.19}}, "rev-vdW-DF2": {"no_value": "It isn't settled in this method."}}, "explaining_quantities": {"about": "These are for the first supercell, and the charges that came out stable, except those whose energy is only an estimate. Each functional relaxes from the last one's structure, and stops once it's predicted to gain under 8 meV more (16 in r²SCAN, after its first step), so distances may be a few hundredths of an Å off its own minimum, or still the last one's. One k-point can split bonds that should be equal, by as much as 6% for a soft centre in a narrow gap, and so a splitting of that size doesn't show a real distortion. A guest's move off its site may be false too. Orbitals are Kohn–Sham ones at the supercell's one k-point, which misses the band edges, and count from that functional's own valence-band top with no correction for the cell's charge, so they aren't transition levels. The nearest atoms needn't all be bonded.", "host_band_edges_on_r²SCAN's_structure_with_the_mean_potentials_aligned": {"r²SCAN": {"valence_band_top_eV": 0.0, "conduction_band_bottom_eV": 1.95}, "HSE06": {"valence_band_top_eV": -0.34, "conduction_band_bottom_eV": 2.16}}, "host_static_permittivity_in_r²SCAN_principal_values": [9.2, 9.2, 9.2], "r²SCAN": {"moments_and_shares": "within VASP's atomic spheres", "nearest_atoms_of_the_replaced_atom_Å": {"Se": [2.45, 2.45, 2.47, 2.47]}, "by_charge": {"+2": {"is_settled": false, "nearest_atoms_Å": {"Se": [2.31, 2.31, 2.32, 2.32]}, "guest_off_its_site_Å": 0.0, "largest_move_of_a_host_atom_Å": 0.15, "the_cell's_moment_μB": 0, "highest_filled_orbital": {"eV": -0.24, "percent_on_the_guest": 0}, "lowest_empty_orbital": {"eV": 2.26, "percent_on_the_guest": 22}}, "+1": {"is_settled": false, "nearest_atoms_Å": {"Se": [2.45, 2.45, 2.45, 2.56]}, "guest_off_its_site_Å": 0.07, "largest_move_of_a_host_atom_Å": 0.13, "percent_of_the_trapped_carrier_on_the_guest": 26}, "0": {"is_settled": false, "nearest_atoms_Å": {"Se": [2.44, 2.45, 2.46], "Mg": [2.9], "Zn": [2.99, 3.0]}, "guest_off_its_site_Å": 1.52, "largest_move_of_a_host_atom_Å": 0.16, "the_cell's_moment_μB": 0, "highest_filled_orbital": {"eV": 0.49, "percent_on_the_guest": 28}, "lowest_empty_orbital": {"eV": 2.74, "percent_on_the_guest": 10}}}}, "HSE06": {"moments_and_shares": "Hirshfeld's and Voronoi's, in our DFT code", "nearest_atoms_of_the_replaced_atom_Å": {"Se": [2.45, 2.45, 2.47, 2.47]}, "by_charge": {"+2": {"nearest_atoms_Å": {"Se": [2.31, 2.31, 2.31, 2.31]}, "guest_off_its_site_Å": 0.0, "largest_move_of_a_host_atom_Å": 0.15, "the_cell's_moment_μB": 0, "highest_filled_orbital": {"eV": -0.26, "percent_on_the_guest": 0}, "lowest_empty_orbital": {"eV": 2.85, "percent_on_the_guest": 16}}, "0": {"nearest_atoms_Å": {"Se": [2.42, 2.43, 2.44], "Mg": [2.89], "Zn": [2.99, 2.99]}, "guest_off_its_site_Å": 1.53, "largest_move_of_a_host_atom_Å": 0.2, "the_cell's_moment_μB": 0, "highest_filled_orbital": {"eV": 0.61, "percent_on_the_guest": 32}, "lowest_empty_orbital": {"eV": 3.33, "percent_on_the_guest": 10}}}}, "DD-RSH-CAM": {"moments_and_shares": "Hirshfeld's and Voronoi's, in our DFT code", "nearest_atoms_of_the_replaced_atom_Å": {"Se": [2.46, 2.46, 2.47, 2.47]}, "by_charge": {"+2": {"nearest_atoms_Å": {"Se": [2.3, 2.3, 2.3, 2.3]}, "guest_off_its_site_Å": 0.0, "largest_move_of_a_host_atom_Å": 0.16, "the_cell's_moment_μB": 0, "highest_filled_orbital": {"eV": -0.26, "percent_on_the_guest": 0}, "lowest_empty_orbital": {"eV": 3.44, "percent_on_the_guest": 17}}, "0": {"nearest_atoms_Å": {"Se": [2.4, 2.42, 2.42], "Mg": [2.87], "Zn": [2.98, 2.99]}, "guest_off_its_site_Å": 1.53, "largest_move_of_a_host_atom_Å": 0.21, "the_cell's_moment_μB": 0, "highest_filled_orbital": {"eV": 0.74, "percent_on_the_guest": 33}, "lowest_empty_orbital": {"eV": 3.99, "percent_on_the_guest": 14}}}}}, "structure": {"host": {"relaxed_in": "r²SCAN", "relaxed_by": "our DFT code", "cell": {"a": 11.404}, "sites": [["Mg", "4a", 0, 0, 0], ["Zn", "4b", 0.5, 0.5, 0.5], ["Zn", "24g", 0.0001, 0.25, 0.25], ["Se", "16e", 0.128, 0.128, 0.128], ["Se", "16e", 0.6251, 0.6251, 0.6251]], "starting_structure": "an ordered model of a disordered alloy, made by putting other elements into a structure from the Materials Project or the Crystallography Open Database and relaxing it with the learned potential PET-OMat"}, "defect_in_r²SCAN": {"supercell_vectors_Å": [[0.0, 11.404, 0.0], [-11.404, 0.0, 0.0], [0.0, 0.0, 11.404]], "the_16_nearest_atoms_from_the_guest_by_charge_Å": {"+2, not settled": [["Se", 1.39, 1.31, 1.3], ["Se", 1.39, -1.3, -1.31], ["Se", -1.34, -1.34, 1.34], ["Se", -1.33, 1.35, -1.34], ["Mg", -0.03, 2.87, 2.86], ["Mg", -0.03, -2.86, -2.87], ["Zn", -2.88, -0.09, -2.89], ["Zn", 0.09, 2.89, -2.88], ["Zn", -2.88, 2.89, 0.09], ["Zn", -2.88, -2.89, -0.08], ["Zn", -2.88, 0.08, 2.89], ["Zn", 2.89, 0.08, -2.89], ["Zn", 2.89, 2.9, -0.08], ["Zn", 0.08, -2.89, 2.89], ["Zn", 2.89, -2.9, 0.09], ["Zn", 2.89, -0.08, 2.9]], "+1, not settled": [["Se", 1.46, -1.46, -1.31], ["Se", -1.38, -1.43, 1.43], ["Se", 1.46, 1.31, 1.46], ["Se", -1.55, 1.44, -1.44], ["Zn", -0.03, 2.85, -2.84], ["Zn", 2.85, -0.01, -2.83], ["Zn", 2.85, 2.83, 0.01], ["Mg", -0.03, -2.91, -2.82], ["Mg", -0.04, 2.82, 2.91], ["Zn", -2.94, -0.08, -2.85], ["Zn", -2.94, 2.85, 0.08], ["Zn", -2.88, -2.92, -0.01], ["Zn", -2.89, 0.01, 2.91], ["Zn", 2.87, -2.96, 0.1], ["Zn", 2.87, -0.11, 2.96], ["Zn", 0.04, -2.93, 2.93]], "0, not settled": [["Se", -0.55, -0.53, 2.32], ["Se", -0.59, 2.32, -0.54], ["Se", 2.36, -0.5, -0.47], ["Mg", 0.84, -1.96, -1.97], ["Zn", -2.02, -2.02, 0.89], ["Zn", -2.04, 0.88, -2.02], ["Se", -3.45, -0.55, -0.55], ["Se", -0.59, -3.47, -0.5], ["Se", -0.6, -0.5, -3.47], ["Se", 2.24, 2.17, 2.19], ["Zn", 3.73, 0.92, -1.97], ["Zn", 0.9, 3.75, -1.97], ["Zn", 3.74, -2.0, 0.96], ["Zn", 0.92, -1.99, 3.76], ["Zn", -2.01, 0.94, 3.76], ["Zn", -2.02, 3.75, 0.95]]}}}, "notes": {"on all the methods": ["Charges from +2 to 0 were calculated, in a supercell of 64 atoms whose images lie 11.4 Å apart. There, at one mean-value k-point, away from Γ, VASP relaxed 37 defect structures with PBEsol, and then, with r²SCAN, the best at each charge that the defect held. A relaxation stops, often at its first step in the second functional, once it is predicted to gain under 4 meV more in the first or 8 meV in the second (16 after its first step), and that gain is counted. One that runs out of steps may have up to 50 meV left. The size correction (after Kumagai and Oba) uses a static permittivity of 9.2. Of the structures in PBEsol, 12 began from random distortions on the reported site, at charges of +2, +1 and 0. Where PBEsol left other forms near the best there, the lowest few were relaxed in r²SCAN too. Last, three in PBEsol began from the best structure of a nearby charge. That stage found no clearly lower state that is counted. Each of two sites of Zn had its own search through the charges. The numbers here are for the site Zn2, on which the defect costs least in PBEsol at a charge of +2.", "No run was made at a negative charge, since the search stops where PBEsol shows no level of the defect's own for more electrons, so such a state isn't ruled out.", "The levels on the other site are only for information, and are from r²SCAN's energies in the first supercell, counted from HSE06's valence-band top. On Zn1 it costs 0.02 eV more in mid-gap, and has (+2/+1) at 1.62 eV; (+1/0) unsettled at 1.89 eV.", "Only the nearest neighbours are listed, so longer bonds may be left out.", "An element's sites are numbered in the order in which the structure lists them.", "Every value leaves out spin–orbit coupling, which in r²SCAN narrows the host's gap by 0.12 eV (6%).", "The host was relaxed with its symmetry kept. On a coarser k-mesh that both codes took, VASP's gap with the supercell's PAW files differs from our DFT code's in HSE06 by −0.019 eV (−0.7%), and in DD-RSH-CAM by −0.023 eV (−0.7%).", "DD-RSH-CAM's share of exact exchange comes from the electronic permittivity in r²SCAN, and wasn't made self-consistent. Fitted to the screening in the random-phase approximation on r²SCAN's bands, its inverse range is 1.22 Å⁻¹.", "The search can still miss a lower structure. In 91 settled defects of a random sample, twelve further random starting structures at each charge that they held lowered the least energy at some Fermi level by over 0.1 eV in 11, in r²SCAN's first supercell. The median of those falls was 0.4 eV (17% of the gap), and the largest 1.9 eV. Counting unstable charges too, 27 of 424 states fell by over 0.1 eV. This record's values include no such further random structures.", "To scale any error here, 0.1 eV is 4% of this crystal's gap in HSE06. The tests and other runs of ours that the methods' notes cite mostly used earlier builds of the programs."], "on r²SCAN": ["Aligned by the mean electrostatic potential, HSE06's valence-band top lies 0.34 eV below r²SCAN's, and its conduction-band bottom 0.20 eV above r²SCAN's, whose gap is 1.95 eV with the supercell's settings. Unless it is said below, a deep level stays put while those edges move, so its depth changes by that edge's shift.", "With r²SCAN, VASP also relaxed the states that are stable or nearly so in a larger supercell, of 128 atoms whose images lie 16.1 Å apart, and corrected them likewise. That changed their energies by +0.06 eV at +2, +0.03 eV at +1, −0.01 eV at +1 with the electron trapped and +0.03 eV at 0. The results include those changes, while the structures and the relaxation that follows a capture are the first cell's. Any other charge takes the change of the nearest one that was repeated without a trapped carrier. Counting from the valence-band top, the first cell alone gave (+2/+1) at 1.62 eV; (+1/0) unsettled at 1.89 eV. Not all of that is settled.", "The charges' crossing (+2/0) lies 1.74 eV above the valence-band top.", "At a charge of +2, it has 4 Se at 2.31 Å, where Zn had 4 Se at 2.46 Å. At a charge of 0, it has 3 Se at 2.45 Å and 1 Mg at 2.90 Å, where Zn had 4 Se at 2.46 Å (of which 1 Se is now 3.81 Å away), and lies 1.5 Å off the site. At a charge of +1 the defect has the localised electron. 26% of its orbital is on one Si, with 54% in all on four Se nearby. The Si's 4 bonds to Se, of 2.31 Å, lengthen by between 0.13 and 0.24 Å.", "These energies put the crystal 8 meV per atom above its competing phases of other formulas, which is within the functional's error, so it is taken as level with them, which narrows the chemical potentials' range or fixes them.", "The following capture's numbers are only for information, and aren't settled, since the energy of one of its two charges isn't. At a charge of +1 the defect can capture a hole from the valence-band top, which frees 1.55 eV. The atoms then move, by 3.8 amu^½ Å in mass-weighted distance, and give 0.71 eV to phonons, so the emission peaks at 0.84 eV. Of that relaxation, 0.10 eV is the correction for the cell's size, mostly for the ions' polarisation beyond it. The motion and its forces are only those within the cell. By the forces that set off that motion, the phonons' mean energy is 21 meV, and so the Huang–Rhys factor is 33. That makes the band 0.29 eV wide at half its height in the cold, and 0.46 eV at 300 K. The two states' parabolas cross 0.25 eV up, which is the classical barrier to capture without light. Any error in HSE06's gap passes into these energies.", "At a charge of +1 the electron is loosely trapped. In our tests such ones came out up to 1.1 eV deeper than in HSE06, so that charge's energy and levels aren't settled. That charge may be the lowest in mid-gap, so the energy there isn't settled.", "These numbers aren't settled, and are only for information. The charges that came out stable are +2, +1 and 0. With the Fermi level at the valence-band top, the formation energy came out at 0.34 eV at a charge of +1. A localised carrier's energy is from an orbital of the distorted cell without it, and moves with its band edge from r²SCAN to HSE06. Counted from the valence-band top, the runs put the level (+2/+1) at 1.55 eV and the level (+1/0) at 1.93 eV. In mid-gap the formation energy came out at 1.29 eV.", "With the Fermi level less than 0.60 eV above the valence-band top its energy is below zero, so it would form until it had pushed the Fermi level back.", "HSE06 often makes so wide a gap too narrow, by a few tenths of an eV or, in the widest, by over 2 eV, so levels may lie further from one edge or both than is given, and one just inside the true gap may be missed. The edges' error also passes into the formation energies of charged states, and of those with a shallow or localised carrier.", "The chemical potentials rest on energies at 0 K in r²SCAN, by our DFT code, of the elements, the host and any competing phases, each relaxed within its symmetry and searched for lower magnetic states in small cells. Those phases were picked from lists of known and predicted crystals by earlier calculations and learned potentials' estimates, so one may have been missed. Unmeasured cells that seem to be only the host with a little of the guest weren't counted."], "on HSE06": ["Our DFT code then relaxed the perfect cell and four of the defect's structures in HSE06, on the same lattice. The perfect cell's atoms hardly moved. The valence-band top and the gap of 2.50 eV are HSE06's by our DFT code for the crystal's own cell, whose atoms were relaxed likewise, but on a k-mesh and with its symmetry kept. That hardly changed the gap.", "At each structure's end our DFT code searched for a lower electronic state, with the net spin free. The atoms were held in that search, so it can miss a state that is lower only once they have moved. For the states that count it found none more than 0.03 eV lower.", "With r²SCAN, VASP also relaxed the states that are stable or nearly so in a larger supercell, of 128 atoms whose images lie 16.1 Å apart, and corrected them likewise. That changed their energies by +0.06 eV at +2, −0.01 eV at +1 and +0.03 eV at 0. HSE06 wasn't run in that cell, and its energies at those charges are given the same changes. Any other charge takes the change of the nearest one that was repeated without a trapped carrier. Where its own electron is spread and not trapped, that state takes the change of the one without it.", "As the Fermi level rises through the gap, the defect's charge goes from +2 to 0. (+2/0) lies 1.79 eV above the valence-band top and 0.70 eV below the conduction-band bottom. It takes more than one electron at once, but there the charge +1 lies 0.02 eV higher, so near that a negative U isn't shown. No negative state was found to be stable in the gap.", "Counting from the valence-band top, the study from r²SCAN's energies, in the same gap, has (+2/+1) at 1.55 eV; (+1/0) unsettled at 1.93 eV. That study's energy at a charge of +1 isn't plain r²SCAN's, whose self-interaction tends to spread a carrier. The trapped electron's energy is taken from its orbital, as calculated in the same structure without that carrier. Not all of that study's levels are settled.", "At a charge of +2, it has 4 Se at 2.31 Å, where Zn had 4 Se at 2.46 Å. At a charge of 0, it has 3 Se at 2.43 Å and 1 Mg at 2.89 Å, where Zn had 4 Se at 2.46 Å (of which 1 Se is now 3.78 Å away), and lies 1.5 Å off the site.", "The defect's own relaxation in HSE06 gained 0.01 eV at +2, 0.02 eV at +1 and 0.02 eV at 0. With self-interaction taken out, the study in r²SCAN traps an electron 0.95 eV from the conduction-band bottom, at a charge of +1. Methods can differ by half an eV or more on such a carrier, even on one structure.", "The following capture's numbers are only for information, and aren't settled, since one of its two states isn't counted as stable. At a charge of 0 the defect can capture a hole from the valence-band top, which frees 1.77 eV. The atoms then rearrange, by 8.9 amu^½ Å in mass-weighted distance, and give 1.27 eV to phonons, so the emission peaks at 0.50 eV. Of that relaxation, 0.05 eV is the correction for the cell's size, mostly for the ions' polarisation beyond it. The motion and its forces are only those within the cell. An atom moves by 1.5 Å or more, even to the nearest copy of the final structure. By the forces that set off that motion, the phonons' mean energy is 19 meV, and so the Huang–Rhys factor is 67. That makes the band 0.37 eV wide at half its height in the cold, and 0.62 eV at 300 K. The two states' parabolas cross 0.05 eV up, which is the classical barrier to capture without light. Any error in HSE06's gap passes into these energies. This capture is at the level (+1/0), 1.77 eV above the valence-band top and 0.72 eV below the conduction-band bottom. That isn't among the levels above, since the state at a charge of +1 misses being stable by 0.02 eV where it comes nearest. In that state, with one unpaired electron and 66% of the atoms' spin on one Si and three Se, it has 4 Se at 2.41 to 2.52 Å, where Zn had 4 Se at 2.46 Å.", "HSE06 often makes so wide a gap too narrow, by a few tenths of an eV or, in the widest, by over 2 eV, so levels may lie further from one edge or both than is given, and one just inside the true gap may be missed."], "on DD-RSH-CAM": ["Our DFT code then relaxed the perfect cell and four of the defect's structures in DD-RSH-CAM, on the same lattice. The perfect cell's atoms moved by up to 0.01 Å, which gained 0.02 eV, and the defect's structures were given the same moves beforehand. The valence-band top and the gap of 3.20 eV are DD-RSH-CAM's by our DFT code for the crystal's own cell, whose atoms were relaxed likewise, but on a k-mesh and with its symmetry kept. That hardly changed the gap. DD-RSH-CAM's share of exact exchange falls from 100% at short range to 16% at long range, which is the inverse of the crystal's electronic permittivity, and is half way between at 0.4 Å.", "At each structure's end our DFT code searched for a lower electronic state, with the net spin free. The atoms were held in that search, so it can miss a state that is lower only once they have moved. For the states that count it found none more than 0.03 eV lower.", "With r²SCAN, VASP also relaxed the states that are stable or nearly so in a larger supercell, of 128 atoms whose images lie 16.1 Å apart, and corrected them likewise. That changed their energies by +0.06 eV at +2, −0.01 eV at +1 and +0.03 eV at 0. DD-RSH-CAM wasn't run in that cell, and its energies at those charges are given the same changes. Any other charge takes the change of the nearest one that was repeated without a trapped carrier. Where its own electron is spread and not trapped, that state takes the change of the one without it.", "As the Fermi level rises through the gap, the defect's charge goes from +2 to 0. (+2/0) lies 2.17 eV above the valence-band top and 1.03 eV below the conduction-band bottom. It takes more than one electron at once, but there the charge +1 lies 0.05 eV higher, so near that a negative U isn't shown. No negative state was found to be stable in the gap.", "Counting from the valence-band top, the study from r²SCAN's energies, in HSE06's gap of 2.5 eV, has (+2/+1) at 1.55 eV; (+1/0) unsettled at 1.93 eV. That puts (+2/+1) 0.95 eV below HSE06's conduction-band bottom. That study's energy at a charge of +1 isn't plain r²SCAN's, whose self-interaction tends to spread a carrier. The trapped electron's energy is taken from its orbital, as calculated in the same structure without that carrier. Not all of that study's levels are settled.", "At a charge of +2, it has 4 Se at 2.30 Å, where Zn had 4 Se at 2.46 Å. At a charge of 0, it has 3 Se at 2.41 Å and 1 Mg at 2.87 Å, where Zn had 4 Se at 2.46 Å (of which 1 Se is now 3.78 Å away), and lies 1.5 Å off the site.", "The defect's own relaxation in DD-RSH-CAM gained 0.02 eV at +2, 0.04 eV at +1 and 0.03 eV at 0. With self-interaction taken out, the study in r²SCAN traps an electron 0.95 eV from the conduction-band bottom, at a charge of +1. Methods can differ by half an eV or more on such a carrier, even on one structure.", "The following capture's numbers are only for information, and aren't settled, since one of its two states isn't counted as stable. At a charge of 0 the defect can capture a hole from the valence-band top, which frees 2.12 eV. The atoms then rearrange, by 9.0 amu^½ Å in mass-weighted distance, and give 1.31 eV to phonons, so the emission peaks at 0.82 eV. Of that relaxation, 0.06 eV is the correction for the cell's size, mostly for the ions' polarisation beyond it. The motion and its forces are only those within the cell. An atom moves by 1.5 Å or more, even to the nearest copy of the final structure. By the forces that set off that motion, the phonons' mean energy is 20 meV, and so the Huang–Rhys factor is 64. That makes the band 0.38 eV wide at half its height in the cold, and 0.63 eV at 300 K. The two states' parabolas cross 0.13 eV up, which is the classical barrier to capture without light. Any error in DD-RSH-CAM's gap passes into these energies. This capture is at the level (+1/0), 2.12 eV above the valence-band top and 1.08 eV below the conduction-band bottom. That isn't among the levels above, since the state at a charge of +1 misses being stable by 0.05 eV where it comes nearest. In that state, with one unpaired electron and 68% of the atoms' spin on one Si and three Se, it has 4 Se at 2.41 to 2.50 Å, where Zn had 4 Se at 2.46 Å."]}, "run_times": ["HSE06 single point, with a search for lower states, in our DFT code, 2 runs (64 atoms): 235 to 367 s each on 8 vCPUs (AMD EPYC, Intel Xeon).", "HSE06 relaxation, with a search for lower states, in our DFT code, 5 runs (64 atoms): 91 to 836 s each on 8 vCPUs (AMD EPYC, Intel Xeon).", "HSE06 band edges of the host in our DFT code (16 atoms): 20 s on 16 vCPUs (AMD EPYC).", "HSE06 relaxation of the host's own cell in our DFT code (16 atoms): 105 s on 8 vCPUs (Intel Xeon).", "HSE06 band edges of the host in our DFT code (16 atoms): 64 s on 8 vCPUs (AMD EPYC).", "DD-RSH-CAM single point, with a search for lower states, in our DFT code, 2 runs (64 atoms): 280 to 764 s each on 8 vCPUs (AMD EPYC, Intel Xeon).", "DD-RSH-CAM relaxation, with a search for lower states, in our DFT code, 5 runs (64 atoms): 210 to 3,287 s each on 8 vCPUs (AMD EPYC, Intel Xeon).", "DD-RSH-CAM band edges of the host in our DFT code (16 atoms): 48 s on 16 vCPUs (AMD EPYC).", "DD-RSH-CAM relaxation of the host's own cell in our DFT code (16 atoms): 224 s on 8 vCPUs (Intel Xeon).", "DD-RSH-CAM band edges of the host in our DFT code (16 atoms): 260 s on 8 vCPUs (Intel Xeon).", "HSE06 single point of a reference in our DFT code, 2 runs (2 atoms): 7 to 15 s each on 8 vCPUs (AMD EPYC).", "r²SCAN single point, with a search for lower states, in our DFT code, 4 runs (64 atoms): 49 to 94 s each on 8 vCPUs (AMD EPYC, Intel Xeon).", "r²SCAN single point of a reference in our DFT code, 2 runs (2 atoms): 3 to 4 s each on 8 vCPUs (AMD EPYC)."]}